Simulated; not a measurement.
{"formula": "Cu3Ag", "space_group": "P4/nmm", "property": "plasma frequency and Fermi velocity", "method": {"name": "r²SCAN", "program": "The DFT code and BoltzTraP2 26.3.1", "known_error": "In our tests on 28 metals, its plasma frequencies missed the measured ones by 13% in the median and were mostly too high, most of all in the magnets Fe and FeSn, at 1.7 and 2.6 times the measured."}, "notes": ["BoltzTraP2 interpolated the bands from 1273 irreducible k-points. The sums over the Fermi surface are at 300 K, without spin–orbit coupling. The plasma frequency is Drude's, unscreened. All electrons are taken to have one mean free path λ, which isn't calculated. Correlations that make electrons heavier are left out."], "caution": "The crystal's structure or ground state is in some doubt; see the notes after the results.", "structure": {"origin_choice": 2, "cell": {"a": 2.719, "c": 14.004}, "sites": [["Cu", "2c", 0.25, 0.25, 0.0561], ["Cu", "2c", 0.25, 0.25, 0.3312], ["Cu", "2c", 0.25, 0.25, 0.5561], ["Ag", "2c", 0.25, 0.25, 0.8064]], "relaxed_in": "r²SCAN", "starting_structure": "a calculated one from the Open Quantum Materials Database"}, "values": {"plasma_frequency_eV": 8.33, "rms_fermi_velocity_1e5_m_per_s": 11.1, "resistivity_times_mean_free_path_1e-16_ohm_m2": 8.08, "lowest_plasma_frequency_eV": 8.26, "highest_plasma_frequency_eV": 8.46, "resistivity_times_mean_free_path_along_best_axis_1e-16_ohm_m2": 7.9, "resistivity_times_mean_free_path_along_worst_axis_1e-16_ohm_m2": 8.46}, "ground_state": {"method": "r²SCAN", "program": "dft", "energy_above_hull_meV_per_atom": 81, "magnetic_order": "none"}, "notes_on_the_results": {"notes": ["The plasma frequency is 8.26 eV in the ab plane and 8.46 along c, with a root mean square of 8.33. On their own k-mesh, these sums have 0.28 states per eV and atom at the Fermi level.", "The resistivity times λ is 7.90 × 10⁻¹⁶ Ω m² in the ab plane and 8.46 along c, with a harmonic mean of 8.08.", "The remaining notes are on the crystal's structure and ground state.", "Another structure of this formula, one from OQMD in space group P4/nmm too but with its atoms arranged differently, lies 23 meV per atom below the crystal."]}, "run_times": {"this_property": ["r²SCAN single point with band energies, 2 runs (8 atoms, 392 k-points): 16 s (bands at 84 k-points) and 24 s (bands at 200 k-points) on 4 vCPUs (AMD EPYC).", "r²SCAN single point with band energies, 6 runs (8 atoms, 392 k-points): from 10 s (bands at 320 k-points) to 19 s (bands at 637 k-points) on 16 vCPUs (AMD EPYC), summing to 88 s.", "BoltzTraP2, band interpolation and Boltzmann transport, 4 runs (8 atoms, 8 bands): from 18 s (84 irreducible k-points) to 23 s (1,273 irreducible k-points) on 4 vCPUs (Intel Xeon), summing to 81 s.", "Together these used 32 vCPU-minutes."]}}